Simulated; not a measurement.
{"formula": "C14H9Cl2N", "space_group": "P-1", "property": "relaxed structure and formation energy", "method": {"name": "r²SCAN+rVV10", "program": "dft", "known_error": "On molecular and organic crystals with hydrogen in our tests, none with a Hubbard U, it put 14 formation energies 0.1 eV per atom below their measured enthalpies, and made volumes 5% too small, on average. Its competing phases and elements may have used any of our builds. Put on one zero, their energies agreed within 0.13 meV per atom in nine of ten, but about one magnetic run in fifty ended in another state."}, "notes": ["The hull is built from a list of measured and predicted phases of these elements, in the same method. Most of those were relaxed by a learned potential and then loosely by DFT, which in a few left the potential's cell as it was.", "The formation energy leaves out zero-point energy, which matters with so much hydrogen.", "The cohesive energy is relative to free atoms, and not to free molecules.", "An organic compound can lie far above the hull and still keep, since its bonds change only over high barriers.", "The groups are judged by their atoms' distances, and leave out bonds to metals.", "A label such as C1 counts that element's sites, in the structure's order.", "The formation energy is relative to graphite, H₂ molecules, N₂ molecules and Cl₂ molecules.", "Our list of phases has no other structure of this formula, so none was compared.", "In a crystal of molecules, the gap in r²SCAN+rVV10 was typically 35 to 45% narrower than by G₀W₀ in our tests."], "structure": {"cell": {"a": 6.801, "b": 8.074, "c": 10.525, "alpha": 78.08, "beta": 76.53, "gamma": 85.67}, "sites": [["C", "2i", 0.0116, 0.1778, 0.3211], ["C", "2i", 0.0451, 0.2487, 0.5317], ["C", "2i", 0.0784, 0.3113, 0.7271], ["C", "2i", 0.0947, 0.1065, 0.208], ["C", "2i", 0.1153, 0.61, 0.2465], ["C", "2i", 0.1308, 0.1775, 0.4156], ["C", "2i", 0.154, 0.6802, 0.4519], ["C", "2i", 0.1886, 0.7504, 0.6579], ["C", "2i", 0.1962, 0.5328, 0.128], ["C", "2i", 0.2297, 0.6087, 0.339], ["C", "2i", 0.2685, 0.682, 0.5488], ["C", "2i", 0.2888, 0.0383, 0.1888], ["C", "2i", 0.3284, 0.1082, 0.3934], ["C", "2i", 0.4065, 0.0394, 0.282], ["H", "2i", 0.003, 0.1066, 0.1363], ["H", "2i", 0.0794, 0.482, 0.0933], ["H", "2i", 0.2761, 0.7511, 0.7316], ["H", "2i", 0.312, 0.4357, 0.1453], ["H", "2i", 0.3503, 0.9822, 0.1022], ["H", "2i", 0.3812, 0.5519, 0.3236], ["H", "2i", 0.4223, 0.6301, 0.5319], ["H", "2i", 0.4168, 0.1095, 0.4662], ["H", "2i", 0.442, 0.017, 0.7323], ["N", "2i", 0.1573, 0.2462, 0.6227], ["Cl", "2i", 0.2292, 0.2986, 0.8434], ["Cl", "2i", 0.3224, 0.6908, 0.9882]], "relaxed_in": "r²SCAN+rVV10", "before_relaxation": {"source": "a measured one from the Crystallography Open Database", "space_group": "P-1", "cell": {"a": 6.921, "b": 8.318, "c": 10.648, "alpha": 79.21, "beta": 76.19, "gamma": 85.84}, "sites": [["C", "2i", 0.0134, 0.1803, 0.3222], ["C", "2i", 0.0406, 0.2504, 0.5322], ["C", "2i", 0.0705, 0.3106, 0.7255], ["C", "2i", 0.0978, 0.1095, 0.2106], ["C", "2i", 0.1185, 0.6131, 0.2473], ["C", "2i", 0.1275, 0.1785, 0.4159], ["C", "2i", 0.152, 0.6802, 0.4515], ["C", "2i", 0.1826, 0.7478, 0.6567], ["C", "2i", 0.2003, 0.5386, 0.1273], ["C", "2i", 0.2278, 0.6109, 0.3398], ["C", "2i", 0.2623, 0.6809, 0.549], ["C", "2i", 0.285, 0.0412, 0.1936], ["C", "2i", 0.3198, 0.1079, 0.3953], ["C", "2i", 0.3968, 0.04, 0.2851], ["H", "2i", 0.0249, 0.1094, 0.1477], ["H", "2i", 0.0931, 0.4917, 0.103], ["H", "2i", 0.2574, 0.7471, 0.7187], ["H", "2i", 0.2954, 0.4512, 0.1462], ["H", "2i", 0.3381, 0.9947, 0.1194], ["H", "2i", 0.3547, 0.5623, 0.3275], ["H", "2i", 0.3903, 0.6347, 0.5381], ["H", "2i", 0.3959, 0.1069, 0.4566], ["H", "2i", 0.4754, 0.0069, 0.7279], ["N", "2i", 0.1513, 0.2467, 0.6219], ["Cl", "2i", 0.2198, 0.2994, 0.8392], ["Cl", "2i", 0.3205, 0.6897, 0.9927]]}}, "values": {"formation_energy_eV_per_atom": -0.04, "energy_above_hull_meV_per_atom": 222, "cohesive_energy_eV_per_atom": 5.29, "band_gap_eV": 2.68, "gap_is_direct": false, "least_direct_gap_eV": 2.75, "density_g_per_cm3": 1.58, "volume_Å3_per_atom": 10.57, "magnetic_order": "none", "covalent_groups_of_non_metals_per_formula_unit": {"C14H9Cl2N": 1}, "dimensions_of_bonding": 0, "is_polar": false, "nearest_neighbours_Å": {"C–H": 1.08, "C–N": 1.3, "C–C": 1.36, "C–Cl": 1.75}, "neighbours": {"C1, C5, C6 and C7": "3 C at 1.38 to 1.48 Å", "C2": "1 N at 1.35 Å and 2 C at 1.42 and 1.44 Å", "C3": "1 N at 1.30 Å, 1 C at 1.41 Å (N–C–C 126°) and 1 Cl at 1.75 Å", "C4, C8, C10, C11, C12, C13 and C14": "1 H at 1.08 to 1.09 Å and 2 C at 1.36 to 1.43 Å (C–C–C 120 to 121°)", "C9": "2 H at 1.09 Å (110° apart), 1 C at 1.48 Å and 1 Cl at 1.83 Å (C–C–Cl 111°)", "H1, H2, H3, H4, H5, H6, H7, H8 and H9": "1 C at 1.08 to 1.09 Å", "N": "2 C at 1.30 and 1.35 Å (118° apart)", "Cl1 and Cl2": "1 C at 1.75 to 1.83 Å"}, "lowest_mixture_of_other_formulas": [{"formula": "C", "share_of_atoms": 0.5}, {"formula": "CH4", "space_group": "I-43m", "share_of_atoms": 0.192, "formation_energy_eV_per_atom": -0.258, "structure_is_from": "the Materials Project"}, {"formula": "NH4(HCl)3Cl", "space_group": "R3c", "share_of_atoms": 0.154, "formation_energy_eV_per_atom": -0.674, "structure_is_by_analogy": true}, {"formula": "NH4Cl", "space_group": "P-43m", "share_of_atoms": 0.154, "formation_energy_eV_per_atom": -0.706, "structure_is_from": "the Materials Project"}], "energy_above_that_mixture_meV_per_atom": 222}, "measured": ["Measured at an unlisted temperature: a = 6.921 Å, b = 8.318 Å, c = 10.648 Å, α = 79.21°, β = 76.19° and γ = 85.84° (Beghidja et al., Acta Crystallographica E, 2004; COD 2203246). The relaxed volume is 6.0% smaller. In the measured cell, the relaxed fractional coordinates put every atom but H within 0.09 Å of its measured place, and every H within 0.24 Å. A measured place of H is often rough, above all where it was found with X-rays, which hardly see H and put it too near the atom that it is bonded to."], "notes_on_the_results": {"notes": ["DFT reaches this structure both by itself and after a learned potential has taken the relaxation's first steps. No distortion of lower symmetry was looked for, except any that an order of spins or orbitals brings, so the crystal may be unstable against one.", "Its volume ends 6% smaller than in the measured structure from which it began. The calculation leaves out thermal and zero-point expansion.", "The strongest bonds, judged by their lengths, form separate C₁₄H₉NCl₂ groups, and the shortest contact between those is H–H at 2.11 Å. Between atoms other than H it is C–C at 3.30 Å.", "No moments survive from a start with parallel spins.", "The band gap is indirect, from Γ to a point near k = (−0.44, 0.22, 0.17). The least direct gap lies at Γ. Here k is in the reciprocal axes of the conventional cell."]}, "run_times": {"relaxation_and_ground_state": ["The learned potential PET-MAD, first guess at the structure, which DFT may not use (52 atoms): 38 s on 4 vCPUs (AMD EPYC).", "r²SCAN+rVV10 single point, 2 runs (52 atoms, 18 k-points, spin-polarised): 13 to 14 s each on 16 vCPUs (AMD EPYC).", "r²SCAN+rVV10 relaxation, 4 runs (52 atoms): from 12 s (24 k-points, 2 steps) to 29 s (18 k-points, 14 steps) on 16 vCPUs (AMD EPYC), summing to 84 s.", "r²SCAN+rVV10 single point with band energies, 3 runs (52 atoms, 24 k-points): from 9 s (bands at 15 k-points) to 16 s (bands at 81 k-points) on 16 vCPUs (AMD EPYC), summing to 38 s.", "Together these used 42 vCPU-minutes."]}}